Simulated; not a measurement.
{"formula": "CaY2Ni", "space_group": "P4/mmm", "property": "a calculation that gave no result", "of": {"calculation": "magnetocrystalline anisotropy", "settings": {"functional": "r2SCAN", "self-consistent": false}}, "method": {"name": "magnetocrystalline anisotropy, for the crystal as relaxed in r²SCAN", "program": "dft"}, "caution": "The crystal's structure or ground state is in some doubt; see the notes after the results.", "structure": {"cell": {"a": 3.45, "c": 9.422}, "sites": [["Ca", "1a", 0, 0, 0], ["Y", "2h", 0.5, 0.5, 0.3308], ["Ni", "1b", 0, 0, 0.5]], "relaxed_in": "r²SCAN", "starting_structure": "a calculated one from the Alexandria database"}, "ground_state": {"method": "r²SCAN", "program": "dft", "energy_above_hull_meV_per_atom": 88, "magnetic_order": "antiferromagnetic"}, "notes_on_the_results": {"notes": ["The anisotropy is not settled, since the spins' response to spin–orbit coupling could not be solved.", "The remaining notes are on the crystal's structure and ground state.", "DFT often gives a metal weak moments that the real one lacks, so this one's may not be real."]}, "run_times": {"this_calculation": ["r²SCAN single point with force-theorem magnetic anisotropy, stopped by an error, 2 runs (8 atoms, 162 k-points, spin-polarised): 39 to 43 s each on 16 vCPUs (AMD EPYC)."]}}